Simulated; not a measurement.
{"formula": "La2MgCo5B2", "space_group": "P4/mbm", "property": "Bader charges", "method": {"name": "r²SCAN, with Bader's analysis of the density", "program": "our DFT code", "known_error": "In our tests on over 100 crystals, our DFT code's and VASP's mean charges of an element differed by 0.01 e in the median, and by about 0.3 e at most, in perchlorates, where our DFT code's match a calculation with all the electrons."}, "notes": ["Sites are numbered by element in the order of the structure's list, and are given only where an element's atoms differ by 0.05 e or more.", "A Bader charge is not an oxidation state: in a salt it's usually smaller, and in an alloy it also counts how the atoms share the space.", "Our own script averages the atoms' charges, and gives any maximum of the density on a bond between two like atoms of a non-metal or metalloid to those atoms.", "Electrons between the atoms, as in an electride, count as an atom's unless the density has a maximum there.", "The remaining notes are on the crystal's structure and ground state.", "r²SCAN puts the magnetic metals Cr, Fe and Co too low in energy beside many of their compounds, so one that has been made can seem unstable, most of all where that element is among its competing phases.", "A non-collinear magnetic order, of which none was calculated, may be lower.", "r²SCAN can give a metal moments that are too large, or that the real one lacks, and can choose the wrong order."], "caution": "The crystal's structure or ground state is in some doubt; see the notes after the results.", "structure": {"cell": {"a": 9.586, "c": 3.079}, "sites": [["La", "4g", 0.1803, 0.6803, 0], ["Mg", "2a", 0, 0, 0], ["Co", "2c", 0, 0.5, 0.5], ["Co", "8j", 0.0692, 0.2446, 0.5], ["B", "4g", 0.3854, 0.8854, 0]], "relaxed_in": "r²SCAN", "starting_structure": "a guess, made by putting other elements into a known structure and scaling its cell"}, "values": {"mean_charges_e": {"La": 1.14, "Mg": 1.51, "Co": -0.52, "B": -0.6}, "charges_of_unlike_sites_e": {"Co1": -0.05, "Co2": -0.64}, "mean_basin_volumes_Å3": {"La": 18.7, "Mg": 6.5, "Co": 15.8, "B": 9.1}}, "ground_state": {"method": "r²SCAN", "program": "our DFT code", "energy_above_hull_meV_per_atom": 222, "magnetic_order": "ferrimagnetic", "kind_of_order_is_decided_in_this_method": false}, "notes_on_the_results": {"notes": ["The remaining notes are on the crystal's structure and ground state.", "The magnetic order is undecided, since the lowest states are too close to rank with confidence.", "In its magnetic order, a distortion strains the crystal by up to 0.2% and shifts atoms by up to 0.04 Å, which is averaged out in the structure that is given."]}, "run_times": {"this_property": ["Our DFT code, r²SCAN single point with Bader charges (20 atoms, 320 k-points, spin-polarised): 2.2 min on 16 vCPUs (AMD EPYC)."]}}